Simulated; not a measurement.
{"formula": "InSiP3", "space_group": "Pnma", "property": "point defect", "of": {"defect": "S on P's site", "site": ["P", "4c", 0.1296, 0.25, 0.1011]}, "method": {"name": "r²SCAN supercell at one k-point, searched from several starting structures in PBEsol, corrected for its size, and set against HSE06's band edges", "program": "VASP 6.6.1, with our DFT code for the band edges and the permittivity, and pydefect 0.10.1 for the correction"}, "notes": ["Charges from +1 to −1 were calculated, in a supercell of 80 atoms whose images lie 12.2 Å apart. There, at one mean-value k-point, away from Γ, VASP relaxed twelve defect structures with PBEsol, and then, with r²SCAN, the best at each charge that the defect held. A relaxation stops, often at its first step in the second functional, once it is predicted to gain under 4 meV more in the first or 8 meV in the second, and that gain is counted. One that runs out of steps may have up to 50 meV left. The size correction (after Kumagai and Oba) uses a static permittivity of 19 to 27 by axis. Of two sites it is on the one that is lowest at a charge of +1, by 0.24 eV in PBEsol. Its other charges were started only there, and on another site its levels may differ.", "Only the nearest neighbours are listed, so longer bonds may be left out."], "caution": "The crystal's structure or ground state is in some doubt; see the notes after the results.", "structure": {"cell": {"a": 6.124, "b": 10.182, "c": 6.58}, "sites": [["In", "4a", 0, 0, 0], ["Si", "4c", 0.0005, 0.25, 0.4199], ["P", "4c", 0.1296, 0.25, 0.1011], ["P", "8d", 0.0968, 0.0665, 0.5927]], "relaxed_in": "r²SCAN", "starting_structure": "a calculated one from the Alexandria database"}, "values": {"host_band_gap_eV": 0.51, "stable_charges": [1, 0], "transition_levels": [{"charges": "+1/0", "above_valence_band_eV": 0.49, "below_conduction_band_eV": 0.01, "kind": "shallow donor"}], "formation_energy_with_fermi_level_at_valence_band_top_eV": {"+1": 0.45, "0": 0.95, "-1": 1.64}, "formation_energy_with_fermi_level_in_mid_gap_eV": 0.71, "growth_for_these_energies": {"favours_the_defect": "most", "chemical_potentials_from_elements_at_0_K_eV": {"S": -0.9, "P": 0.0}, "in_equilibrium_with": ["the phases into which the crystal would decompose, in its place", "solid SiP₂ from the Materials Project", "solid SiS₂ from the Materials Project"]}}, "ground_state": {"method": "r²SCAN", "program": "our DFT code", "energy_above_hull_meV_per_atom": 19, "magnetic_order": "none"}, "notes_on_the_results": {"notes": ["Aligned by the mean electrostatic potential, HSE06's valence-band top lies 0.19 eV below r²SCAN's, and its conduction-band bottom 0.14 eV above r²SCAN's, whose gap is 0.18 eV with the supercell's settings. Unless it is said below, a deep level stays put while those edges move, so its depth changes by that edge's shift.", "The level (+1/0) is shallow: no deeper state of its electron was found by a search that began in PBEsol, and a hydrogen-like model with a calculated band mass of 0.41 free-electron masses binds it by roughly 0.01 eV. No negative state was found to be stable in the gap (though the crossing (+1/−1) lies only 0.09 eV inside the conduction band).", "At a charge of +1, it has 2 Si at 2.22 to 2.26 Å, where P had 2 Si at 2.24 to 2.28 Å.", "At a charge of −1 it or the atoms near it can rearrange, but the best such structure that was found misses being stable by 0.19 eV where it comes nearest: it has 1 Si at 2.12 Å, where P had 2 Si at 2.24 to 2.28 Å (of which 1 Si is now 3.76 Å away), and one Si atom has moved 1.5 Å away from the defect's site.", "These energies put the crystal 19 meV per atom above its competing phases of other formulas, which is within the functional's error, so it is taken as level with them, which narrows the chemical potentials' range or fixes them.", "At a charge of −1 the extra electrons spread widely from each of the search's usual starting structures that settled in PBEsol, whose conduction band lies too low. So four distorted starting structures were relaxed again at a k-point where that band lies 0.32 eV higher. The lowest structure that kept those electrons localised was relaxed in r²SCAN at the usual k-point, and kept them there too.", "The remaining notes are on the crystal's structure and ground state.", "In r²SCAN, a gap as narrow as this crystal's is often half the real one, or less."], "on_the_method": {"known_error": "Twenty donors' levels were 0.15 eV from measured ones on average, but the seven deeper than 0.1 eV were 0.4 off and the worst 1.4; formation energies were 0.5 eV off for Schottky and Frenkel pairs, nearly all in halides, and a like calculation of neutral oxygen vacancies was 0.8 eV off."}}, "run_times": {"this_property": ["Our DFT code, r²SCAN single point (20 atoms, 24 k-points): 14 s on 4 vCPUs (Intel Xeon).", "Our DFT code, HSE06 single point with band energies, 3 runs (20 atoms, 54 k-points): from 1.9 min (bands at 2 k-points) to 6.5 min (bands at 14 k-points) on 32 vCPUs (Intel Xeon), summing to 13 min.", "Our DFT code, r²SCAN single point with band energies (20 atoms, 75 k-points, bands at 4 k-points): 19 s on 4 vCPUs (Intel Xeon).", "Our DFT code, r²SCAN DFPT Γ-point phonons, permittivity and Born charges with their ground state (20 atoms, 90 k-points, 360-point k-mesh for the density and further k-points of its own for the field's response): 3.6 min on 16 vCPUs (Intel Xeon).", "pydefect, finite-size charge corrections, 12 runs: 1 to 3 s each on 4 vCPUs, summing to 24 s.", "Its runs, timed or not, include those on the perfect crystal, and any on an element, but not those behind its hull of competing phases."]}}